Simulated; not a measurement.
{"formula": "HfNiRh2", "space_group": "P4/mmm", "property": "magnetic moments under pressure", "method": {"name": "r²SCAN, from cells of slightly less and more volume with the shape and atoms relaxed, at 0 K", "program": "dft", "known_error": "In our tests of r²SCAN on three strongly magnetic metals, the net moment's fall with pressure was within 12% of the measured one in two of them, but three times too small in YFe₂, and in 29 crystals whose d ln m/d ln V was 1 or more, another meta-GGA found no magnetic order in half, and typically differed by a factor of two in the rest."}, "notes": ["The values leave out spin–orbit coupling.", "The remaining notes are on the crystal's structure and ground state.", "r²SCAN can give a metal moments that are too large, or that the real one lacks, and can choose the wrong order."], "values": {"log_moment_slope_with_log_volume": 3.83, "hydrostatic_bulk_modulus_GPa": 213}, "structure": {"cell": {"a": 3.916, "c": 3.743}, "sites": [["Hf", "1a", 0, 0, 0], ["Ni", "1c", 0.5, 0.5, 0], ["Rh", "2e", 0, 0.5, 0.5]], "relaxed_in": "r²SCAN", "starting_structure": "a calculated one from the Alexandria database"}, "ground_state": {"method": "r²SCAN", "program": "dft", "energy_above_hull_meV_per_atom": 2, "magnetic_order": "ferromagnetic"}, "notes_on_the_results": {"notes": ["With 2% less and more volume (steps of 0.02 in ln V), and the shape and atoms relaxed, in the same magnetic order, the pressure changes by +4.44 and −4.08 GPa, which is a bulk modulus of 213 GPa. Each 1% of volume changes a by 0.37% and c by 0.25%.", "The integral of the spin density's size, which is 0.36 μB per atom, changes by −8.83% when squeezed and by +6.48% when stretched, so d ln m/d ln V is 3.83. The net moment changes by −0.083 and +0.058 μB per formula unit."]}, "run_times": {"this_property": ["r²SCAN relaxation in a fixed cell, 7 runs (4 atoms, 3,456 k-points, spin-polarised, 1 step): 13 to 17 s each on 16 vCPUs (AMD EPYC), summing to 1.7 min."]}}